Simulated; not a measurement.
{"formula": "Na3CeSb2Te6", "space_group": "C2/m", "property": "magnetic ground state among collinear orders", "method": {"name": "r²SCAN+rVV10", "program": "dft", "known_error": "On compounds of Ce, Yb and the actinides in our tests, it told rightly whether a magnet has a net moment or is an antiferromagnet in 29 of 41, and gave moments to 30 of 43 that have no magnetic order. Its competing phases and elements may have used any of our builds. Put on one zero, their energies agreed within 0.13 meV per atom in nine of ten, but about one magnetic run in fifty ended in another state."}, "notes": ["The moments are spins alone, and a site's is that within a sphere whose radius is about 0.4 of its atom's shortest bond.", "The values with spin–orbit coupling rest on a further run, with no atom moved and the spins started along c. All the others leave it out. A small change in Ce's spin doesn't show that the coupling matters little.", "r²SCAN leaves the 4f electron of trivalent Ce at the Fermi level, which can make an insulator a metal. A partly filled 4f shell has several states in r²SCAN, and a calculation can end in one that is up to 0.1 eV per atom above the lowest.", "With spin–orbit coupling a gap in r²SCAN+rVV10 is usually too narrow, so it needn't be nearer the real one than the gap without.", "The moment on Ce is the spin alone, without the orbital moment, which opposes the spin and is usually larger."], "caution": "Some of these results are doubtful; see the notes after them.", "structure": {"cell": {"a": 7.722, "b": 13.386, "c": 7.858, "beta": 109.14}, "sites": [["Na", "2a", 0, 0, 0], ["Na", "4g", 0, 0.3338, 0], ["Ce", "2d", 0, 0.5, 0.5], ["Sb", "4h", 0, 0.1674, 0.5], ["Te", "4i", 0.2353, 0, 0.7379], ["Te", "8j", 0.2509, 0.3274, 0.7364]], "relaxed_in": "r²SCAN+rVV10", "starting_structure": "a calculated one from the Alexandria database"}, "values": {"magnetic_order": "antiferromagnetic", "kind_of_order_is_decided_in_this_method": false, "net_moment_μB_per_formula_unit": 0.0, "site_moments_μB": {"Ce": [1.05, -1.05]}, "with_spin_orbit": {"sizes_of_spin_moments_μB": {"Ce": 1.01}}, "without_it_on_the_same_k_points": {"sizes_of_spin_moments_μB": {"Ce": 1.05}}, "list_of_orders": [{"order": "the ground state's order (spins opposed in 2/3 of the Ce–Ce pairs at 7.73 Å and none at 7.86 Å)", "energy_meV_per_magnetic_atom": -51}, {"order": "spins opposed in 2/3 of the Ce–Ce pairs at 7.73 Å and all at 7.86 Å", "energy_meV_per_magnetic_atom": -50}, {"order": "parallel spins", "energy_meV_per_magnetic_atom": 0}, {"order": "spins opposed in none of the Ce–Ce pairs at 7.73 Å and all at 7.86 Å", "energy_meV_per_magnetic_atom": 51}]}, "ground_state": {"method": "r²SCAN+rVV10", "program": "dft", "energy_above_hull_meV_per_atom": 8}, "notes_on_the_results": {"notes": ["By their coarse meshes of k-points, the list's energies can be several meV off.", "The magnetic order is undecided, since the states that were compared may fill their orbitals differently. The values are for the one that ends lowest. Spins are opposed in 2/3 of the Ce–Ce pairs at 7.73 Å and in none at 7.86 Å. The spins form alternating (010) layers, 6.7 Å apart. With its spins parallel, the net moment is 1.00 μB per formula unit, which counts the spin outside the spheres too.", "This is the lowest state found from seven collinear starts. The list's distances and energies, per Ce, are from rougher runs with fewer k-points, on the structure relaxed from parallel spins. With the full k-points, and relaxed only where that promised a gain, this state lies 50 meV per Ce below parallel spins. Relaxing this order promised next to no gain, so its structure is the one to which the parallel start relaxed. The list leaves out further states, from −0.3 up.", "In our runs on such 4f spins, the parallel order and the best opposed one mostly lie within a few meV, so a difference this large probably comes from another filling of the 4f orbitals. So the order is in doubt.", "The ground state's band edges weren't searched for again with spin–orbit coupling, so its gap with that may be too wide.", "Beside the open 4f shell of trivalent Ce, the gap in r²SCAN+rVV10 usually opens at the 4f levels, and one of this size was typically a third of HSE06's in our tests."]}}